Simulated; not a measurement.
{"formula": "Bi2Fe2Al2O9", "space_group": "Pbam", "property": "refractive index and optical absorption", "method": {"name": "r²SCAN+U by independent particles, moved to HSE06's gap, without excitons, local fields, phonons or spin–orbit coupling", "program": "dft", "known_error": "We have no test on magnets, and in our tests on 54 other crystals with direct gaps over 1.2 eV, it missed the refractive index measured below the gap by 3% on average."}, "notes": ["In a magnet one shift for all transitions is crude, and those within an ion's own shell, which colour many such crystals, are missing. If p, d or f levels of Bi form a band edge, spin–orbit coupling mixes them, which can brighten a weak or forbidden transition, though not one that parity forbids, and can shrink the spread between polarisations.", "Spin–orbit coupling, which is left out, narrows the band gap by an estimated 0.18 eV, and may move the onsets by as much.", "The onsets share the error of HSE06's gap. In our tests on 44 magnetic insulators of 3d metals, HSE06 missed the measured gap, mostly an edge of absorption, by 0.7 eV on average, and was usually too wide.", "The remaining notes are on the crystal's structure and ground state.", "In our tests on oxides, the gap in r²SCAN with a U missed measured ones by 0.5 eV on average, and was about as often too wide as too narrow.", "With spin–orbit coupling a gap in r²SCAN+U is usually too narrow, so it needn't be nearer the real one than the gap without.", "r²SCAN+U can choose the wrong magnetic order, or give one to a crystal that really has none."], "caution": "The crystal's structure or ground state is in some doubt; see the notes after the results.", "structure": {"cell": {"a": 7.912, "b": 8.279, "c": 5.814}, "sites": [["Bi", "4g", 0.1703, 0.335, 0], ["Fe", "4h", 0.1521, 0.6663, 0.5], ["Al", "4e", 0, 0, 0.2565], ["O", "2d", 0, 0.5, 0.5], ["O", "4g", 0.1397, 0.0748, 0], ["O", "4h", 0.1255, 0.0908, 0.5], ["O", "8i", 0.1318, 0.8054, 0.2416]], "relaxed_in": "r²SCAN+U (U = 2.5 eV on Fe)", "starting_structure": "a calculated one from the Alexandria database"}, "values": {"refractive_index_at_long_wavelengths": 2.08, "electronic_permittivity": 4.32, "refractive_index_at_589_nm": 2.15, "refractive_index_at_589_nm_by_polarisation": {"along a": 2.18, "along b": 2.18, "along c": 2.08}, "birefringence_at_long_wavelengths": 0.091, "birefringence_at_589_nm": 0.102, "abbe_number": 22, "onset_of_direct_absorption_at_1_per_μm_eV": 4.16, "onset_above_band_gap_eV": 0.05, "onset_of_direct_absorption_at_10_per_μm_eV": 4.38, "direct_absorption_at_589_nm_per_μm": 0, "efficiency_of_an_ideal_solar_cell_0.5_μm_thick_by_direct_absorption_percent": 0.0}, "ground_state": {"method": "r²SCAN+U", "program": "dft", "energy_above_hull_meV_per_atom": 17, "magnetic_order": "antiferromagnetic"}, "notes_on_the_results": {"notes": ["Every transition is moved up by 0.83 eV, which makes the least direct gap 4.11 eV, as in HSE06. That is also its band gap.", "The transition across r²SCAN+U's least direct gap is weak: its Kane energy 2|p|²/m is 0.07 eV, as a mean over polarisations (0.00 along a, 0.00 along b and 0.21 along c). Several states lie at each end, and the Kane energy is summed over those at one end. The first transition at that point whose mean Kane energy is 1 eV or more lies 0.58 eV higher.", "Some polarisation reaches 1 per μm at 4.13 eV, and at 4.26 eV all of them do, a spread of 0.13 eV. By axis, it is first reached at 4.26 eV along a, 4.22 eV along b and 4.13 eV along c.", "Up to 11 eV, the mean ε₂, smoothed by 0.1 eV, has peaks of 4.2 at 5.0 eV and 6.0 at 7.3 eV.", "The remaining notes are on the crystal's structure and ground state.", "The ground state's band edges weren't searched for again with spin–orbit coupling, so its gap with that may be too wide."]}, "run_times": {"this_property": ["HSE06 single point with band energies (60 atoms, 8 k-points, bands at 5 k-points, spin-polarised): 2.2 min on 32 vCPUs (Intel Xeon).", "r²SCAN+U single point with independent-particle optics (60 atoms, 72 k-points, 36-point k-mesh for the optics, 452 bands, k·p interpolation between the k-points, spin-polarised): 6.4 min on 16 vCPUs (Intel Xeon).", "r²SCAN+U single point with independent-particle optics (60 atoms, 72 k-points, 1 k-point for the optics, 130 empty bands, spin-polarised): 3.2 min on 16 vCPUs (Intel Xeon).", "Together these used 3.8 vCPU-hours."]}}